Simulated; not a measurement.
{"material": "W(110) on N-ended Ta₂N(−12−11) (ε-Fe₂N structure)", "family": "metal films on conducting carbides and nitrides", "design": {"metal": "W(110)", "substrate": "Ta2N(-12-11):N"}, "interface": "W(110) on N-ended Ta₂N(−12−11) (ε-Fe₂N structure)", "metal_structure": "bcc", "model": "A clean film on a clean face, at 0 K. It is strained to a common cell with at least six of its atoms to a layer, and never to a smaller one or a multiple of that, even where the two lattices match, so it usually meets the face at many different sites. The work of adhesion is the work to part them, or twice the metal's surface energy if that is less. The contact angle follows from it by the Young–Dupré equation.", "method": "r²SCAN+rVV10 with PAW at 450 eV, in the DFT code. The learned potential PET-MAD searched for the face's reconstruction and the film's placing, and DFT relaxed the lowest that it found, with the ceramic's lower half held and the film's outer layers rigid. There is no dipole correction. Each material's crystal and surface energy, and an insulator's band edges, were calculated once beforehand, and aren't among this design's timed runs.", "check_against_measurements": {"summary": "The work of adhesion was compared with published wetting, mostly read at second hand (Samsonov 1980, Xiao 1996, Nicholas 1998, Frage 2002, and others). Nearly all is of liquid drops, whose works were divided by 0.78, the median ratio of the liquids' measured tensions to the calculated surface energies. Only six pairs on these crystals were scored, too few for a verdict. Changes between Ag, Cu, Co and Ni on TiN were 0.89 J/m² off, against 1.68 for predicting none. The one change of substrate was 2.7 J/m² off, against a single doubtful angle for Co on ZrN, so the least change is supported only for a change of metal. On TiN and TiC, Ag, Cu, Co and Sn came out 0.5 to 1.2 J/m² too high. Pairs that reacted in the laboratory or were disputed were left out, though some are allowed here, such as Co on TiC. The angle was not scored, and the height is unchecked. Those six are all on the rock salt structure. Two that were found later, Cu on Mo₂C and Ag on Ti₂SnC, were missed by 0.1 and 0.2 J/m². The second was calculated to wet fully, so its value is just twice silver's surface energy. The other structures are unchecked, as are films of Sb, Bi and compounds.", "properties": {"work of adhesion": {"bar": "missed, with an error in a change of 1.30 J/m² where at most 0.45 was allowed, on 4 independent changes where 8 were needed", "least_change_taken_as_resolved": "1.5 J/m²"}}}, "warnings": ["This face's ending names its highest atoms, or an ionic crystal's highest cation, which needn't make up its whole outer plane.", "To fit the cell, the film is strained by over 7% in one direction, far more than a thick film would hold. The work to part is that strained film's, while the metal's surface energy, which sets the contact angle and caps the work of adhesion, is the unstrained one."], "work_of_adhesion_J_per_m2": 4.46, "work_to_part_J_per_m2": 4.46, "work_to_part_before_sides_relax_J_per_m2": 5.37, "work_to_part_by_PET_MAD_J_per_m2": 4.04, "given_back_as_sides_relax_J_per_m2": {"film": 0.26, "ceramic": 0.65}, "contact_angle_degrees": 82, "metal_surface_energy_J_per_m2": 3.91, "ceramic_surface_energy_mean_of_both_faces_J_per_m2": 2.78, "first_layer_above_highest_ceramic_atom_angstrom": 1.34, "first_layer_to_nearest_ceramic_atom": {"W–Ta": {"least_angstrom": 2.61, "mean_angstrom": 2.81, "film_atoms": 15, "film_atoms_near_the_least": 14, "near_means_within_angstrom": 0.35}, "W–N": {"least_angstrom": 2.03, "mean_angstrom": 2.7, "film_atoms": 15, "film_atoms_near_the_least": 7, "near_means_within_angstrom": 0.35}}, "in_the_top_angstrom_of_a_cell_of_the_bare_face": "3 N and 2 Ta", "area_angstrom2": 102.1, "film_principal_strains": [0.0503, -0.0827], "angle_as_laid_between_film_shortest_in_plane_bond_and_face_shortest_repeat_degrees": 19.3, "k_mesh": [4, 2, 1], "crystals": ["Ta₂N is indexed in P-31m, with a = 5.279 Å, c = 4.921 Å, as DFT relaxed it. It started from the Materials Project's entry mp-1079438, which PET-MAD relaxed first."], "structure_relaxed_by_PET_MAD": {"cell_angstrom": [[7.217, 0.0, 0.0], [2.849, 14.149, 0.0], [0.0, 0.0, 27.529]], "elements": ["Ta", "Ta", "Ta", "Ta", "Ta", "Ta", "N", "N", "N", "N", "Ta", "Ta", "Ta", "Ta", "Ta", "Ta", "N", "N", "Ta", "Ta", "Ta", "Ta", "Ta", "Ta", "N", "N", "N", "N", "Ta", "Ta", "Ta", "Ta", "Ta", "Ta", "N", "N", "Ta", "Ta", "Ta", "Ta", "Ta", "Ta", "N", "N", "N", "N", "Ta", "Ta", "Ta", "Ta", "Ta", "Ta", "N", "N", "Ta", "Ta", "Ta", "Ta", "Ta", "Ta", "N", "N", "N", "N", "Ta", "Ta", "Ta", "Ta", "Ta", "Ta", "N", "N", "W", "W", "W", "W", "W", "W", "W", "W", "W", "W", "W", "W", "W", "W", "W", "W", "W", "W", "W", "W", "W", "W", "W", "W", "W", "W", "W", "W", "W", "W", "W", "W", "W", "W", "W", "W", "W", "W", "W", "W", "W", "W", "W", "W", "W", "W", "W", "W", "W", "W", "W", "W", "W", "W", "W", "W", "W", "W", "W", "W"], "positions_angstrom": [[1.958, 1.602, 5.676], [3.382, 8.676, 5.676], [7.266, 3.865, 5.649], [8.69, 10.94, 5.649], [5.224, 6.359, 5.649], [6.648, 13.434, 5.649], [7.007, 1.796, 5.5], [8.431, 8.871, 5.5], [3.145, 6.513, 5.501], [4.569, 13.588, 5.501], [2.906, 4.387, 5.88], [4.33, 11.462, 5.88], [4.875, 1.981, 5.88], [6.3, 9.056, 5.88], [8.278, 6.776, 5.95], [9.702, 13.851, 5.95], [6.759, 5.533, 6.813], [8.183, 12.608, 6.813], [5.252, 4.3, 7.81], [6.677, 11.374, 7.81], [7.16, 1.908, 7.843], [8.584, 8.983, 7.843], [3.284, 6.642, 7.844], [4.708, 13.716, 7.844], [3.113, 4.486, 7.971], [4.538, 11.561, 7.971], [5.013, 2.166, 7.97], [6.437, 9.24, 7.97], [4.836, 0.018, 8.198], [6.26, 7.093, 8.198], [0.973, 4.736, 8.197], [2.398, 11.811, 8.197], [2.894, 2.368, 8.208], [4.318, 9.442, 8.208], [1.424, 1.166, 9.18], [2.849, 8.241, 9.18], [8.547, 7.011, 10.197], [10.015, 14.105, 10.166], [3.309, 4.657, 10.177], [4.716, 11.763, 10.187], [5.247, 2.334, 10.199], [6.625, 9.391, 10.158], [5.084, 0.183, 10.406], [6.414, 7.258, 10.373], [1.173, 4.895, 10.404], [2.591, 11.968, 10.352], [1.011, 2.766, 10.486], [2.338, 9.833, 10.504], [2.958, 0.356, 10.464], [4.279, 7.457, 10.492], [6.256, 5.117, 10.604], [7.682, 12.184, 10.542], [4.822, 3.932, 11.631], [6.141, 10.938, 11.529], [3.418, 2.657, 12.606], [4.57, 9.837, 12.589], [5.367, 0.402, 12.727], [6.409, 7.478, 12.565], [1.283, 4.938, 12.639], [2.724, 12.068, 12.522], [1.278, 2.814, 12.584], [2.465, 9.941, 12.736], [3.273, 0.54, 12.594], [4.293, 7.721, 12.581], [4.175, 5.64, 12.817], [6.035, 12.576, 12.862], [6.392, 3.025, 12.887], [7.603, 10.123, 12.854], [1.219, 0.7, 12.775], [2.199, 7.828, 12.881], [7.804, 6.692, 13.82], [9.957, 13.638, 13.825], [13.286, 6.463, 15.204], [10.696, 7.443, 15.341], [7.856, 8.395, 15.222], [12.431, 9.314, 15.244], [9.726, 10.249, 14.977], [14.064, 11.253, 15.239], [11.386, 12.306, 15.027], [8.554, 13.136, 15.224], [13.206, 14.211, 15.201], [10.415, 15.091, 15.292], [15.024, 16.057, 15.273], [12.251, 16.976, 15.19], [9.701, 17.939, 15.4], [14.27, 18.725, 15.248], [8.829, 5.664, 15.274], [6.412, 5.16, 17.579], [10.953, 6.082, 17.554], [8.268, 7.034, 17.533], [12.792, 7.969, 17.525], [10.07, 8.938, 17.474], [7.366, 9.859, 17.511], [11.857, 10.812, 17.448], [9.16, 11.724, 17.433], [13.635, 12.701, 17.475], [10.959, 13.616, 17.496], [8.257, 14.556, 17.519], [12.777, 15.519, 17.482], [10.091, 16.459, 17.579], [14.627, 17.402, 17.562], [11.97, 18.332, 17.553], [13.176, 6.554, 19.794], [10.479, 7.498, 19.794], [7.782, 8.441, 19.794], [12.302, 9.384, 19.794], [9.606, 10.328, 19.794], [14.125, 11.271, 19.794], [11.429, 12.214, 19.794], [8.732, 13.157, 19.794], [13.252, 14.101, 19.794], [10.555, 15.044, 19.794], [15.075, 15.987, 19.794], [12.378, 16.93, 19.794], [9.682, 17.874, 19.794], [14.202, 18.817, 19.794], [8.656, 5.611, 19.794], [6.396, 5.139, 22.029], [10.916, 6.083, 22.029], [8.219, 7.026, 22.029], [12.739, 7.969, 22.029], [10.042, 8.912, 22.029], [7.346, 9.856, 22.029], [11.866, 10.799, 22.029], [9.169, 11.742, 22.029], [13.689, 12.686, 22.029], [10.992, 13.629, 22.029], [8.295, 14.572, 22.029], [12.815, 15.516, 22.029], [10.118, 16.459, 22.029], [14.638, 17.402, 22.029], [11.942, 18.345, 22.029]]}, "structure_relaxed_by_DFT": {"cell_angstrom": [[7.217, 0.0, 0.0], [2.849, 14.149, 0.0], [0.0, 0.0, 27.529]], "elements": ["Ta", "Ta", "Ta", "Ta", "Ta", "Ta", "N", "N", "N", "N", "Ta", "Ta", "Ta", "Ta", "Ta", "Ta", "N", "N", "Ta", "Ta", "Ta", "Ta", "Ta", "Ta", "N", "N", "N", "N", "Ta", "Ta", "Ta", "Ta", "Ta", "Ta", "N", "N", "Ta", "Ta", "Ta", "Ta", "Ta", "Ta", "N", "N", "N", "N", "Ta", "Ta", "Ta", "Ta", "Ta", "Ta", "N", "N", "Ta", "Ta", "Ta", "Ta", "Ta", "Ta", "N", "N", "N", "N", "Ta", "Ta", "Ta", "Ta", "Ta", "Ta", "N", "N", "W", "W", "W", "W", "W", "W", "W", "W", "W", "W", "W", "W", "W", "W", "W", "W", "W", "W", "W", "W", "W", "W", "W", "W", "W", "W", "W", "W", "W", "W", "W", "W", "W", "W", "W", "W", "W", "W", "W", "W", "W", "W", "W", "W", "W", "W", "W", "W", "W", "W", "W", "W", "W", "W", "W", "W", "W", "W", "W", "W"], "positions_angstrom": [[1.958, 1.602, 5.676], [3.382, 8.676, 5.676], [7.266, 3.865, 5.649], [8.69, 10.94, 5.649], [5.224, 6.359, 5.649], [6.648, 13.434, 5.649], [7.007, 1.796, 5.5], [8.431, 8.871, 5.5], [3.145, 6.513, 5.501], [4.569, 13.588, 5.501], [2.906, 4.387, 5.88], [4.33, 11.462, 5.88], [4.875, 1.981, 5.88], [6.3, 9.056, 5.88], [8.278, 6.776, 5.95], [9.702, 13.851, 5.95], [6.759, 5.533, 6.813], [8.183, 12.608, 6.813], [5.252, 4.3, 7.81], [6.677, 11.374, 7.81], [7.16, 1.908, 7.843], [8.584, 8.983, 7.843], [3.284, 6.642, 7.844], [4.708, 13.716, 7.844], [3.113, 4.486, 7.971], [4.538, 11.561, 7.971], [5.013, 2.166, 7.97], [6.437, 9.24, 7.97], [4.836, 0.018, 8.198], [6.26, 7.093, 8.198], [0.973, 4.736, 8.197], [2.398, 11.811, 8.197], [2.894, 2.368, 8.208], [4.318, 9.442, 8.208], [1.424, 1.166, 9.18], [2.849, 8.241, 9.18], [8.557, 7.016, 10.189], [10.019, 14.11, 10.151], [3.32, 4.666, 10.155], [4.733, 11.766, 10.149], [5.276, 2.338, 10.168], [6.632, 9.388, 10.145], [5.085, 0.18, 10.393], [6.431, 7.249, 10.356], [1.171, 4.908, 10.375], [2.6, 11.975, 10.343], [1.02, 2.759, 10.486], [2.345, 9.842, 10.485], [2.97, 0.363, 10.472], [4.28, 7.461, 10.485], [6.25, 5.116, 10.566], [7.684, 12.185, 10.511], [4.817, 3.932, 11.597], [6.114, 10.922, 11.492], [3.43, 2.623, 12.554], [4.556, 9.801, 12.541], [5.364, 0.389, 12.644], [6.427, 7.473, 12.535], [1.307, 4.92, 12.579], [2.748, 12.092, 12.484], [1.28, 2.821, 12.608], [2.471, 9.974, 12.697], [3.264, 0.512, 12.652], [4.297, 7.702, 12.594], [4.161, 5.618, 12.8], [5.959, 12.536, 12.821], [6.373, 3.009, 12.839], [7.593, 10.152, 12.816], [1.195, 0.705, 12.714], [2.178, 7.853, 12.812], [7.764, 6.681, 13.804], [9.97, 13.634, 13.825], [13.258, 6.516, 15.209], [10.714, 7.515, 15.253], [7.857, 8.444, 15.184], [12.449, 9.39, 15.175], [9.726, 10.292, 14.949], [14.081, 11.313, 15.184], [11.398, 12.359, 15.016], [8.565, 13.157, 15.22], [13.23, 14.257, 15.088], [10.405, 15.13, 15.244], [15.053, 16.102, 15.211], [12.269, 17.01, 15.066], [9.734, 17.995, 15.312], [14.278, 18.77, 15.214], [8.865, 5.71, 15.2], [6.43, 5.198, 17.497], [10.969, 6.133, 17.468], [8.28, 7.065, 17.454], [12.809, 8.02, 17.46], [10.084, 8.973, 17.403], [7.395, 9.896, 17.432], [11.871, 10.852, 17.388], [9.185, 11.766, 17.373], [13.652, 12.74, 17.416], [10.985, 13.663, 17.42], [8.274, 14.603, 17.445], [12.793, 15.558, 17.392], [10.113, 16.504, 17.497], [14.642, 17.441, 17.478], [11.982, 18.374, 17.453], [13.19, 6.594, 19.712], [10.493, 7.537, 19.712], [7.797, 8.481, 19.712], [12.316, 9.424, 19.712], [9.62, 10.367, 19.712], [14.14, 11.31, 19.712], [11.443, 12.254, 19.712], [8.746, 13.197, 19.712], [13.266, 14.14, 19.712], [10.569, 15.084, 19.712], [15.089, 16.027, 19.712], [12.393, 16.97, 19.712], [9.696, 17.914, 19.712], [14.216, 18.857, 19.712], [8.67, 5.651, 19.712], [6.41, 5.179, 21.948], [10.93, 6.122, 21.948], [8.233, 7.066, 21.948], [12.753, 8.009, 21.948], [10.057, 8.952, 21.948], [7.36, 9.896, 21.948], [11.88, 10.839, 21.948], [9.183, 11.782, 21.948], [13.703, 12.725, 21.948], [11.006, 13.669, 21.948], [8.31, 14.612, 21.948], [12.829, 15.555, 21.948], [10.133, 16.499, 21.948], [14.653, 17.442, 21.948], [11.956, 18.385, 21.948]]}, "run_times": ["search of a film's placings with PET-MAD (132 atoms): 115 s on 16 vCPUs (AMD EPYC).", "r²SCAN+rVV10 relaxation of a slab, 5 runs (60 to 132 atoms): 41 to 453 s each on 16 vCPUs (AMD EPYC)."]}